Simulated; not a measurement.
{"formula": "Nb3MoMn8", "space_group": "P1", "property": "altermagnetism and spin splitting", "method": {"name": "r²SCAN", "program": "dft", "known_error": "Its classing of a given order agreed with a second analysis for all 137 antiferromagnets in our tests, so it is as sure as the calculated order and structure."}, "notes": ["The remaining notes are on the crystal's structure and ground state.", "A non-collinear magnetic order, of which none was calculated, may be lower.", "r²SCAN can give a metal moments that are too large, or that the real one lacks, and can choose the wrong order."], "values": {"is_altermagnet": false, "largest_spin_moment_within_a_sphere_μB": 2.94}, "structure": {"cell": {"a": 4.949, "b": 4.974, "c": 8.045, "alpha": 90.74, "beta": 90.03, "gamma": 119.49}, "sites": [["Nb", "1a", 0, 0, 0], ["Nb", "1a", 0.0174, 0.0271, 0.3755], ["Nb", "1a", 0.6597, 0.3172, 0.8614], ["Mo", "1a", 0.6691, 0.3275, 0.5036], ["Mn", "1a", 0.0053, 0.5055, 0.1872], ["Mn", "1a", 0.1731, 0.8346, 0.68], ["Mn", "1a", 0.1818, 0.3468, 0.6904], ["Mn", "1a", 0.3476, 0.6736, 0.945], ["Mn", "1a", 0.3542, 0.679, 0.431], ["Mn", "1a", 0.515, 0.0159, 0.1882], ["Mn", "1a", 0.5267, 0.4953, 0.1897], ["Mn", "1a", 0.7017, 0.8469, 0.6845]], "relaxed_in": "r²SCAN", "starting_structure": "a calculated one from the Alexandria database"}, "ground_state": {"method": "r²SCAN", "program": "dft", "energy_above_hull_meV_per_atom": 47, "magnetic_order": "antiferromagnetic"}, "notes_on_the_results": {"notes": ["In the calculated order, spins are opposed in all of the Mn1–Mn7 pairs at 2.34 Å and in all of the Mn6–Mn7 pairs at 2.36 Å. An element's sites are numbered as they come in the structure. The real crystal's pattern can be another.", "It isn't an altermagnet, since a translation takes one spin's atoms to the other's, which makes the two spins' bands the same at every k-point. None of the orders that were searched is one.", "The remaining notes are on the crystal's structure and ground state.", "The crystal's relaxation began in space group P3m1 with 12 atoms in the primitive cell, and didn't keep that symmetry."]}}